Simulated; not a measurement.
{"material": "amorphous SiO₂/largely crystalline HfO₂ with an oxide layer of 75% Nb and 25% Zr", "family": "dipole layers between amorphous silica and largely crystalline hafnia", "design": {"dopant": "Nb", "codopant": "Zr", "share": 25}, "added_cations_1e14_per_cm2": {"Nb": 5.44, "Zr": 1.81}, "method": "Learned potentials made this structure. NEP89 quenched the two films, and PET-MAD relaxed them, and then, with every mass set to 25 u, melted the middle of the stack at 5000 K, held it at 3200 K for 4.5 ps, cooled it to 1400 K in 9 ps and then to 100 K, and relaxed it. r²SCAN at 500 eV (PAW, Γ point, dipole correction) then relaxed it for up to 12 steps, towards 0.12 eV/Å. Atoms tagged 0 stayed where the potentials put them, and those tagged 2 moved as one body. The undoped stacks' and crystalline oxides' values were calculated beforehand in the DFT code, with the same PAW files. A threshold shift is the vacuum step of a blank, which is the same stack with a layer of HfO₂, less this stack's.", "check_against_measurements": "This method missed its check: for six elements, differences between mean shifts were 0.32 V off, where 0.25 was allowed and predicting no change gives 0.44. That supports a large change's direction, and not its size. The other quantities are unchecked. No measured shift was compared for Nb. No measured shift was compared for Zr.", "limits": "There is no silicon channel, gate metal or fixed charge, and the layer was put at the interface by hand. The potentials have no explicit long-range electrostatics. PET-MAD's energies favour large dipoles more than r²SCAN's do, so it probably exaggerates differences between layers. The slab's free faces can set its gap. The melt's height is fixed by an assumed volume for each oxide, which the added thickness mostly repeats.", "note": "This is one small glass. Its step scatters from glass to glass by 0.6 to 1.2 V, depending on the layer, so only the mean of many is a prediction. A state's shares are as the DFT code divides it among the atoms, and another division would give other shares.", "zero_of_the_shifts": "The blank only adds HfO₂ to HfO₂, which should shift nothing, yet its vacuum step lies 0.26 ± 0.05 V from that of the stack with no layer, for an unknown cause. So the zero of these shifts is unsure by about that much, and those from the blank were mostly more negative than the measured ones. This layer's mean shift is negative from the blank and positive from the stack with no layer, so the calculation doesn't show which way it moves a threshold.", "threshold_shift_of_all_cells_V": {"mean": -0.156, "standard_error": 0.06, "cells": 126, "mean_from_the_stack_with_no_layer": 0.112}, "r2SCAN": {"vacuum_step_hafnia_less_silica_eV": -2.028, "slab_gap_eV": 3.703, "highest_filled_state_shares": {"Si": 0.02, "O": 0.95, "Hf": 0.01, "Zr": 0.0, "Nb": 0.01}, "lowest_empty_state_shares": {"Si": 0.01, "O": 0.32, "Hf": 0.02, "Zr": 0.01, "Nb": 0.64}, "threshold_shift_V": 0.053, "largest_force_left_eV_per_angstrom": 0.071, "dopants": {"Nb": {"effective_coordination_number": 4.23, "oxygen_bond_angstrom": 1.892, "share_of_its_oxygens_on_Si": 0.39, "share_of_its_oxygens_on_Hf": 0.35}, "Zr": {"effective_coordination_number": 5.48, "oxygen_bond_angstrom": 2.092, "share_of_its_oxygens_on_Si": 0.09, "share_of_its_oxygens_on_Hf": 0.82}}, "Si_O_Si_bridges": 41, "oxygens_on_one_Si": 14, "O_O_bonds": 0}, "structure_from_the_learned_potentials": {"cell_angstrom": [10.5, 10.5, 30.0], "elements": "Si Si O O O Si O Si Si O O Si O O Si O O O O O O Si O O Si Si Si Si O O O Si O O O O Si O Si O O O O O Si O O O Si O O Si O Si O O Si O O O Si O Si O O O O O Si O Si O O O O Hf O Hf O Hf O O Hf O Hf Hf O O Hf O O O Hf O Hf O Hf O O O Hf O Hf O Hf Hf O Hf O O O O O O O O O O O O Hf O O O O Hf Hf O O Hf O O O Hf Hf Hf O Hf O O Hf O O O O O Zr Nb O O O O O O Nb O O Nb O Nb O O Nb O O O O O Zr O Nb", "tags": "011011000100011110110110101111011001110111111100100100111010000011000100212111112222122221121212211111221112212111212121221212121222212221112211111111111111111111111111111", "positions_angstrom": [[5.265, 9.789, 6.384], [7.619, 5.723, 9.445], [1.807, 4.144, 17.383], [4.364, 3.748, 6.789], [8.708, 5.188, 10.57], [2.254, 5.216, 12.306], [2.082, 4.79, 7.44], [4.171, 7.804, 8.397], [0.012, 1.104, 7.111], [3.134, 9.402, 12.048], [4.382, 6.175, 8.117], [0.307, 8.926, 6.119], [2.952, 1.602, 7.594], [1.688, 1.012, 12.749], [8.901, 9.247, 11.15], [9.855, 2.822, 11.035], [1.295, 2.861, 14.85], [5.263, 8.869, 7.762], [2.321, 5.164, 13.9], [9.757, 9.098, 12.502], [6.665, 4.502, 8.91], [3.678, 7.959, 11.538], [1.81, 2.941, 9.319], [0.81, 10.486, 6.223], [9.58, 8.495, 13.996], [8.231, 9.89, 6.356], [5.387, 3.462, 19.738], [6.607, 7.435, 11.681], [3.33, 4.042, 11.86], [9.766, 6.881, 13.809], [0.596, 0.721, 8.609], [8.651, 1.744, 10.965], [10.121, 1.187, 14.49], [3.448, 6.298, 5.748], [4.139, 8.991, 5.458], [7.37, 8.861, 11.542], [2.888, 0.475, 11.787], [7.683, 2.224, 9.769], [2.056, 1.378, 8.927], [4.629, 5.048, 16.391], [9.361, 8.255, 9.944], [8.534, 4.894, 17.706], [6.622, 6.741, 10.216], [7.771, 1.62, 12.325], [10.128, 4.358, 10.544], [4.146, 1.474, 12.064], [1.498, 8.148, 5.328], [10.365, 4.466, 8.916], [1.255, 1.301, 14.296], [6.758, 9.815, 5.698], [2.825, 8.132, 7.539], [6.358, 3.119, 9.656], [8.307, 6.558, 8.209], [2.994, 7.885, 5.931], [3.942, 8.102, 9.94], [2.638, 0.585, 10.182], [4.559, 3.045, 12.144], [8.932, 0.849, 6.748], [8.112, 8.785, 14.669], [9.318, 9.075, 5.43], [3.603, 5.219, 7.009], [0.397, 2.699, 7.0], [4.455, 2.186, 7.396], [5.073, 0.924, 6.558], [5.73, 3.413, 11.1], [0.81, 4.927, 11.52], [5.297, 2.321, 8.794], [10.45, 8.149, 7.538], [1.056, 3.74, 8.109], [2.69, 6.706, 11.784], [9.045, 8.014, 8.367], [8.076, 9.159, 7.789], [2.049, 5.721, 24.612], [0.601, 7.247, 18.792], [9.044, 5.721, 24.608], [9.227, 8.612, 18.601], [3.713, 7.108, 18.861], [3.756, 5.959, 20.524], [6.484, 3.69, 18.583], [7.279, 0.294, 20.558], [9.038, 2.911, 24.668], [2.043, 0.47, 24.618], [0.295, 1.762, 24.246], [0.299, 0.509, 22.662], [8.925, 3.381, 18.981], [9.051, 9.6, 23.148], [9.049, 0.472, 24.62], [0.295, 3.235, 22.86], [3.796, 7.01, 24.244], [3.972, 9.655, 19.13], [8.568, 3.726, 13.596], [5.546, 8.16, 24.671], [7.324, 6.095, 20.584], [5.542, 0.47, 24.604], [2.165, 8.564, 19.175], [7.304, 0.503, 22.662], [2.047, 4.348, 23.141], [8.77, 4.568, 20.854], [1.978, 4.636, 20.932], [5.352, 1.938, 20.275], [2.838, 4.426, 15.716], [5.484, 9.932, 21.072], [9.042, 4.346, 23.142], [7.282, 5.757, 22.662], [0.339, 6.11, 20.544], [3.773, 0.641, 20.489], [0.185, 4.739, 19.094], [5.539, 4.35, 23.145], [2.049, 2.912, 24.669], [6.565, 6.448, 18.721], [2.046, 8.163, 24.67], [9.008, 7.195, 20.287], [2.074, 9.805, 20.923], [7.314, 9.141, 19.35], [7.301, 8.481, 22.859], [7.998, 1.737, 19.547], [5.542, 5.718, 24.623], [9.131, 10.091, 21.046], [3.784, 0.501, 22.657], [6.512, 0.457, 14.501], [5.547, 9.592, 23.141], [5.539, 2.911, 24.669], [2.091, 7.154, 20.815], [3.797, 8.477, 22.851], [5.492, 7.143, 20.814], [3.791, 1.761, 24.238], [1.885, 3.306, 19.264], [3.793, 3.225, 22.844], [3.921, 4.111, 19.371], [7.296, 7.01, 24.246], [0.299, 8.481, 22.849], [0.301, 5.758, 22.657], [7.289, 3.231, 22.85], [0.433, 0.602, 20.56], [0.299, 7.014, 24.24], [2.048, 9.598, 23.143], [3.801, 5.754, 22.66], [5.472, 8.279, 19.007], [1.692, 6.495, 16.197], [3.388, 8.227, 14.594], [7.292, 1.764, 24.24], [9.051, 8.16, 24.672], [2.187, 1.856, 20.823], [5.724, 4.532, 20.969], [0.092, 2.306, 19.623], [7.285, 5.725, 15.364], [10.45, 5.782, 17.225], [9.729, 2.899, 15.406], [0.345, 9.805, 18.987], [8.265, 10.01, 17.139], [6.052, 8.271, 16.956], [2.971, 1.534, 18.471], [5.207, 0.211, 16.697], [2.443, 9.253, 17.215], [6.945, 9.603, 15.999], [5.118, 7.68, 12.212], [9.836, 2.641, 17.18], [3.497, 0.86, 16.728], [5.382, 3.145, 13.58], [6.964, 2.128, 13.947], [7.325, 6.396, 12.698], [3.706, 2.503, 15.986], [2.005, 8.299, 15.611], [9.966, 4.824, 15.425], [2.217, 0.396, 15.262], [7.756, 2.544, 15.599], [9.298, 7.42, 17.077], [0.347, 8.954, 14.861], [6.442, 5.243, 17.129], [9.121, 0.251, 10.623], [8.437, 5.558, 13.981]]}, "structure_after_r2SCAN": {"cell_angstrom": [10.5, 10.5, 30.0], "elements": "Si Si O O O Si O Si Si O O Si O O Si O O O O O O Si O O Si Si Si Si O O O Si O O O O Si O Si O O O O O Si O O O Si O O Si O Si O O Si O O O Si O Si O O O O O Si O Si O O O O Hf O Hf O Hf O O Hf O Hf Hf O O Hf O O O Hf O Hf O Hf O O O Hf O Hf O Hf Hf O Hf O O O O O O O O O O O O Hf O O O O Hf Hf O O Hf O O O Hf Hf Hf O Hf O O Hf O O O O O Zr Nb O O O O O O Nb O O Nb O Nb O O Nb O O O O O Zr O Nb", "tags": "011011000100011110110110101111011001110111111100100100111010000011000100212111112222122221121212211111221112212111212121221212121222212221112211111111111111111111111111111", "positions_angstrom": [[5.265, 9.789, 6.384], [7.6, 5.734, 9.433], [1.599, 4.305, 17.37], [4.364, 3.748, 6.789], [8.685, 5.205, 10.562], [2.198, 5.288, 12.299], [2.082, 4.79, 7.44], [4.171, 7.804, 8.397], [0.012, 1.104, 7.111], [3.117, 9.455, 12.062], [4.382, 6.175, 8.117], [0.307, 8.926, 6.119], [2.952, 1.602, 7.594], [1.643, 1.07, 12.763], [8.86, 9.275, 11.114], [9.828, 2.848, 11.06], [1.2, 2.963, 14.849], [5.263, 8.869, 7.762], [2.229, 5.254, 13.896], [9.683, 9.117, 12.485], [6.665, 4.502, 8.91], [3.638, 8.013, 11.525], [1.809, 2.941, 9.317], [0.81, 10.486, 6.223], [9.482, 8.576, 13.992], [8.231, 9.89, 6.356], [5.13, 3.778, 19.719], [6.564, 7.487, 11.616], [3.29, 4.124, 11.875], [9.668, 6.96, 13.904], [0.596, 0.721, 8.609], [8.629, 1.763, 10.982], [10.055, 1.262, 14.501], [3.448, 6.298, 5.748], [4.139, 8.991, 5.458], [7.309, 8.921, 11.462], [2.851, 0.526, 11.804], [7.659, 2.247, 9.794], [2.056, 1.378, 8.927], [4.447, 5.244, 16.395], [9.352, 8.264, 9.944], [8.305, 5.082, 17.605], [6.581, 6.763, 10.168], [7.741, 1.618, 12.342], [10.102, 4.376, 10.537], [4.095, 1.542, 12.086], [1.498, 8.148, 5.328], [10.365, 4.466, 8.916], [1.176, 1.404, 14.293], [6.758, 9.815, 5.698], [2.825, 8.132, 7.539], [6.336, 3.134, 9.664], [8.307, 6.558, 8.209], [2.994, 7.885, 5.931], [3.914, 8.137, 9.93], [2.626, 0.61, 10.2], [4.508, 3.114, 12.146], [8.932, 0.849, 6.748], [7.999, 8.898, 14.621], [9.318, 9.075, 5.43], [3.603, 5.219, 7.009], [0.397, 2.699, 7.0], [4.455, 2.186, 7.396], [5.073, 0.924, 6.558], [5.683, 3.449, 11.095], [0.766, 4.971, 11.516], [5.297, 2.321, 8.794], [10.45, 8.149, 7.538], [1.056, 3.74, 8.109], [2.633, 6.775, 11.777], [9.045, 8.014, 8.367], [8.076, 9.159, 7.789], [1.776, 6.054, 24.612], [0.372, 7.479, 18.763], [8.772, 6.054, 24.609], [8.973, 8.826, 18.564], [3.456, 7.332, 18.811], [3.508, 6.25, 20.51], [6.23, 4.032, 18.573], [7.008, 0.556, 20.525], [8.765, 3.245, 24.668], [1.771, 0.804, 24.618], [0.023, 2.096, 24.246], [0.027, 0.842, 22.663], [8.645, 3.62, 18.939], [8.779, 9.933, 23.149], [8.777, 0.806, 24.62], [0.022, 3.569, 22.86], [3.524, 7.344, 24.244], [3.743, 9.867, 19.19], [8.463, 3.753, 13.628], [5.274, 8.494, 24.672], [7.072, 6.433, 20.603], [5.27, 0.804, 24.605], [1.91, 8.826, 19.198], [7.032, 0.837, 22.662], [1.775, 4.682, 23.141], [8.511, 4.887, 20.828], [1.694, 4.927, 20.926], [5.083, 2.256, 20.254], [2.687, 4.548, 15.734], [5.224, 10.298, 21.12], [8.769, 4.68, 23.143], [7.01, 6.09, 22.662], [0.081, 6.367, 20.51], [3.531, 0.924, 20.483], [-0.069, 4.984, 19.056], [5.267, 4.684, 23.145], [1.776, 3.246, 24.669], [6.399, 6.714, 18.739], [1.774, 8.496, 24.67], [8.775, 7.502, 20.286], [1.804, 10.101, 20.929], [7.017, 9.398, 19.318], [7.028, 8.815, 22.86], [7.706, 1.971, 19.456], [5.269, 6.052, 24.623], [8.855, 10.393, 21.053], [3.512, 0.835, 22.657], [6.266, 0.489, 14.48], [5.275, 9.926, 23.141], [5.267, 3.244, 24.669], [1.84, 7.436, 20.81], [3.525, 8.811, 22.852], [5.215, 7.466, 20.743], [3.519, 2.095, 24.238], [1.622, 3.552, 19.278], [3.521, 3.558, 22.844], [3.645, 4.389, 19.383], [7.023, 7.344, 24.246], [0.027, 8.815, 22.85], [0.028, 6.092, 22.657], [7.017, 3.564, 22.85], [0.16, 0.865, 20.552], [0.027, 7.348, 24.24], [1.776, 9.932, 23.143], [3.528, 6.088, 22.66], [5.212, 8.487, 18.832], [1.506, 6.644, 16.169], [3.286, 8.363, 14.65], [7.02, 2.098, 24.24], [8.779, 8.494, 24.672], [1.92, 2.132, 20.816], [5.456, 4.85, 20.962], [-0.196, 2.582, 19.659], [7.118, 5.805, 15.257], [10.25, 5.965, 17.179], [9.61, 2.978, 15.396], [0.075, 10.036, 18.992], [8.022, 10.134, 17.078], [5.892, 8.23, 16.818], [2.742, 1.724, 18.487], [5.016, 0.209, 16.788], [2.254, 9.418, 17.237], [6.761, 9.656, 15.903], [5.082, 7.704, 12.184], [9.638, 2.816, 17.191], [3.348, 0.999, 16.783], [5.319, 3.223, 13.587], [6.864, 2.141, 13.921], [7.322, 6.47, 12.624], [3.606, 2.638, 16.052], [1.881, 8.442, 15.632], [9.834, 4.909, 15.407], [2.129, 0.518, 15.289], [7.666, 2.468, 15.56], [9.058, 7.59, 17.073], [0.234, 9.082, 14.856], [6.262, 5.595, 17.07], [9.11, 0.281, 10.61], [8.344, 5.612, 13.954]]}, "run_times": ["melt and quench of 2 cells with the learned potential PET-MAD, 64 runs (171 atoms): 4,089 to 6,558 s each on 4 vCPUs (AMD EPYC).", "r²SCAN relaxation, 128 runs (171 atoms): 105 to 1,025 s each on 16 vCPUs (AMD EPYC, Intel Xeon).", "HSE06 single point, 4 runs (171 atoms): 503 to 756 s each on 16 vCPUs (AMD EPYC)."]}